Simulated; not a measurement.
{"formula": "Cu3Si", "space_group": "Pm-3n", "property": "relaxed structure and formation energy", "method": {"name": "r²SCAN", "program": "dft", "known_error": "On alloys and other crystals with few anions or none in our tests, it missed measured formation enthalpies by 0.05 eV per atom and volumes by 1.5% on average. Its competing phases and elements may have used any of our builds. Put on one zero, their energies agreed within 0.13 meV per atom in nine of ten, but about one magnetic run in fifty ended in another state."}, "notes": ["A learned potential took the relaxation's first steps, and DFT finished it. No distortion of lower symmetry was looked for, except any that an order of spins or orbitals brings, so the crystal may be unstable against one.", "The hull is built from a list of measured and predicted phases of these elements, in the same method. Most of those were relaxed by a learned potential and then loosely by DFT, which in a few left the potential's cell as it was.", "In our tests the cohesive energies of 22 transition metals missed by 0.4 eV per atom on average, and a compound carries its elements' errors in proportion.", "The states at the Fermi level are averaged over about 0.1 eV.", "The formation energy is relative to fcc Cu and diamond Si."], "structure": {"cell": {"a": 4.552}, "sites": [["Cu", "6c", 0.25, 0, 0.5], ["Si", "2a", 0, 0, 0]], "relaxed_in": "r²SCAN", "before_relaxation": {"source": "a calculated one from the Alexandria database", "space_group": "Pm-3n", "cell": {"a": 4.606}, "sites": [["Cu", "6c", 0.25, 0, 0.5], ["Si", "2a", 0, 0, 0]]}}, "values": {"formation_energy_eV_per_atom": -0.003, "energy_above_hull_meV_per_atom": 73, "cohesive_energy_eV_per_atom": 4.09, "band_gap_eV": 0.0, "states_at_fermi_level_per_eV_per_atom": 0.35, "unenhanced_sommerfeld_coefficient_mJ_per_K2_per_mol_of_atoms": 0.82, "density_g_per_cm3": 7.7, "volume_Å3_per_atom": 11.79, "magnetic_order": "none", "dimensions_of_bonding": 3, "is_polar": false, "nearest_neighbours_Å": {"Cu–Cu": 2.28, "Cu–Si": 2.54}, "neighbours": {"Cu": "10 Cu (2 at 2.28 and 8 at 2.79 Å) and 4 Si at 2.54 Å", "Si": "12 Cu at 2.54 Å [icosahedron]"}, "shortest_distances_of_other_pairs_Å": {"Si–Si": 3.94}, "lowest_mixture_of_other_formulas": [{"formula": "Cu4Si", "space_group": "P2_13", "share_of_atoms": 0.938, "formation_energy_eV_per_atom": -0.081, "structure_is_from": "our own calculations"}, {"formula": "Si", "share_of_atoms": 0.062}], "energy_above_that_mixture_meV_per_atom": 73}, "measured": ["Measured on Cu3Si (phase not stated): formation enthalpy -13.6 kJ/mol.", "Measured on Cu3Si (phase not stated): formation enthalpy -13.6 kJ/mol, or -0.0352 eV/atom."], "notes_on_the_results": {"notes": ["Another structure of this formula, one built by analogy in space group Pmmn, lies 60 meV per atom below the crystal. That structure has a formation energy of −0.063 eV per atom and 11.6 Å³ per atom, and is listed with 8 atoms in its primitive cell. On its own mesh of k-points, that structure's gap is zero in r²SCAN.", "No lower state came from starting with parallel spins."]}, "run_times": {"relaxation_and_ground_state": ["The learned potential PET-MAD, first guess at the structure, which DFT may not use (8 atoms): 11 s on 4 vCPUs (AMD EPYC).", "r²SCAN single point, 5 runs (8 atoms): from 5 s (500 k-points, light settings) to 8 s (500 k-points, spin-polarised, light settings) on 4 vCPUs, summing to 33 s.", "r²SCAN relaxation (8 atoms, 500 k-points, 5 steps): 9 s on 4 vCPUs (Intel Xeon).", "r²SCAN single point with band energies (8 atoms, 500 k-points, bands at 91 k-points): 9 s on 4 vCPUs (AMD EPYC).", "Together these used 4.1 vCPU-minutes."]}}